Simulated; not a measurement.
{"formula": "K2TcI4Br2", "space_group": "C2/m", "property": "magnetic ground state among collinear orders", "method": {"name": "r²SCAN+rVV10", "program": "dft", "known_error": "On insulators without a U in our tests, it told rightly whether a magnet has a net moment or is an antiferromagnet in 124 of 135, missed measured ordered moments by 0.4 μB on average, and gave an order to 9 of 22 that really have none. Its competing phases and elements may have used any of our builds. Put on one zero, their energies agreed within 0.13 meV per atom in nine of ten, but about one magnetic run in fifty ended in another state."}, "notes": ["The moments are spins alone, and a site's is that within a sphere whose radius is about 0.4 of its atom's shortest bond. That holds only a third to three quarters of a 4d or 5d ion's spin.", "The values with spin–orbit coupling rest on a further run, with no atom moved and the spins started along c. All the others leave it out.", "Without a U, the gap in r²SCAN+rVV10 of a compound with moments on an open d shell can be several times too narrow."], "caution": "Some of these results are doubtful; see the notes after them.", "structure": {"cell": {"a": 10.25, "b": 11.453, "c": 7.442, "beta": 133.24}, "sites": [["K", "4h", 0, 0.226, 0.5], ["Tc", "2a", 0, 0, 0], ["I", "4g", 0, 0.2401, 0], ["I", "4i", 0.2984, 0, 0.4941], ["Br", "4i", 0.1937, 0, 0.9049]], "relaxed_in": "r²SCAN+rVV10", "starting_structure": "a calculated one from the Alexandria database"}, "values": {"magnetic_order": "antiferromagnetic", "kind_of_order_is_decided_in_this_method": true, "net_moment_μB_per_formula_unit": 0.0, "site_moments_μB": {"Tc": [2.21, -2.21], "Br": [0.04, -0.04]}, "with_spin_orbit": {"sizes_of_spin_moments_μB": {"Tc": 2.2}}, "without_it_on_the_same_k_points": {"sizes_of_spin_moments_μB": {"Tc": 2.21}}, "list_of_orders_from_another_structure_or_filling": [{"order": "the ground state's order (spins opposed in half of the Tc–Tc pairs at 7.54 Å and half at 7.60 Å)", "energy_meV_per_magnetic_atom": -12.3}, {"order": "spins opposed in all of the Tc–Tc pairs at 7.54 Å and all at 7.60 Å", "energy_meV_per_magnetic_atom": -11.0}, {"order": "spins opposed in none of the Tc–Tc pairs at 7.54 Å and all at 7.60 Å", "energy_meV_per_magnetic_atom": -9.0}, {"order": "spins opposed in all of the Tc–Tc pairs at 7.54 Å and none at 7.60 Å", "energy_meV_per_magnetic_atom": -7.0}, {"order": "parallel spins", "energy_meV_per_magnetic_atom": 0}]}, "ground_state": {"method": "r²SCAN+rVV10", "program": "dft", "energy_above_hull_meV_per_atom": 6}, "notes_on_the_results": {"notes": ["By their coarse meshes of k-points, the list's energies can be several meV off.", "The runs in the list of orders had another structure, spin state or filling of the orbitals than the ground state, so their energies don't measure the coupling of its spins.", "Spins are parallel out to 7.48 Å, and opposed in all of the Tc–Tc pairs at 7.68 Å and in all at 7.89 Å. The spins form alternating (010) layers, 5.7 Å apart. With its spins parallel, the net moment is 3.00 μB per formula unit, which counts the spin outside the spheres too.", "This is the lowest state found from six collinear starts. The list's distances and energies, per Tc, are from rougher runs with fewer k-points, on the structure to which parallel spins first relaxed. With the two compared states relaxed and with the full k-points, this state lies 10.8 meV per Tc below parallel spins. The list leaves out the state without moments, which lies at +1406.", "Parallel spins gain 35 meV per Tc by a distortion that changes the crystal's symmetry, to which an opposed order led, and the comparison allows for that."]}}